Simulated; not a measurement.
{"formula": "CuAlTeS", "space_group": "Cc", "property": "point defect", "of": {"defect": "Te on S's site"}, "method": {"name": "r²SCAN supercell at one k-point, searched from several starting structures in PBEsol, corrected for its size, and set against HSE06's band edges", "program": "VASP 6.6.1, with our DFT code for the band edges and the permittivity, and pydefect 0.10.1 for the correction"}, "notes": ["Charges from +2 to −2 were calculated, in a supercell of 48 atoms whose images lie 10.5 Å apart. There, at one mean-value k-point, away from Γ, VASP relaxed 16 defect structures with PBEsol, and then, with r²SCAN, the best at each charge that the defect held. A relaxation stops, often at its first step in the second functional, once it is predicted to gain under 4 meV more in the first or 8 meV in the second, and that gain is counted. One that runs out of steps may have up to 50 meV left. The size correction (after Kumagai and Oba) uses a static permittivity of 9.3 to 9.8 by axis.", "The remaining notes are on the crystal's structure and ground state.", "r²SCAN puts Cu's and Ag's filled d levels too high, so such a compound's gap is typically 0.6 to 1.1 eV too narrow, and can close."], "caution": "Some of these results are doubtful; see the notes after them.", "values": {"host_band_gap_eV": 2.48, "stable_charges": [0, -2], "transition_levels": [{"charges": "0/-2", "above_valence_band_eV": 2.43, "below_conduction_band_eV": 0.05}], "formation_energy_with_fermi_level_at_valence_band_top_eV": {"+1": 0.44, "0": 0.14, "-1": 2.82, "-2": 5.0}, "formation_energy_with_fermi_level_in_mid_gap_eV": 0.14, "growth_for_these_energies": {"favours_the_defect": "most", "chemical_potentials_from_elements_at_0_K_eV": {"Te": 0.0, "S": -1.09}, "in_equilibrium_with": ["the phases into which the crystal would decompose, in its place", "solid CuAlS₂ from the Materials Project", "solid CuAlTe₂ from the Materials Project"]}, "capture_of_a_carrier": {"charge_before": -2, "captures": "hole", "zero_phonon_line_eV": 2.18, "relaxation_energy_eV": 0.53, "mean_phonon_energy_meV": 28, "huang_rhys_factor": null, "classical_barrier_to_nonradiative_capture_eV": 1.27, "emission_peak_if_radiative_eV": 1.65, "emission_width_at_300_K_eV": 0.41}}, "structure": {"cell": {"a": 8.003, "b": 8.001, "c": 6.83, "beta": 124.73}, "sites": [["Cu", "4a", 0, 0.1511, 0], ["Al", "4a", 0.0449, 0.3941, 0.4986], ["Te", "4a", 0.148, 0.121, 0.7497], ["S", "4a", 0.15, 0.3788, 0.249]], "relaxed_in": "r²SCAN", "starting_structure": "a calculated one from the Open Quantum Materials Database"}, "ground_state": {"method": "r²SCAN", "program": "our DFT code", "energy_above_hull_meV_per_atom": 45, "magnetic_order": "none"}, "notes_on_the_results": {"notes": ["Aligned by the mean electrostatic potential, HSE06's valence-band top lies 0.63 eV below r²SCAN's, and its conduction-band bottom 0.02 eV above r²SCAN's, whose gap is 1.83 eV with the supercell's settings. These values leave out spin–orbit coupling, which narrows the ground state's gap by 0.02 eV. Unless it is said below, a deep level stays put while those edges move, so its depth changes by that edge's shift.", "The level (0/−2) takes more than one electron at once (negative U), and there the charge −1 lies 0.25 eV higher. No positive state was found to be stable in the gap (though the crossing (+1/0) lies only 0.30 eV inside the valence band).", "At a charge of 0, it has 2 Cu at 2.55 Å and 2 Al at 2.58 Å, where S had 2 Al at 2.30 Å and 2 Cu at 2.31 Å. At a charge of −2, it has 2 Cu at 2.55 Å and 2 Al at 2.55 to 2.95 Å, where S had 2 Al at 2.30 Å and 2 Cu at 2.31 Å, and lies 0.3 Å off the site, and one Al atom has moved 0.9 Å away from the defect's site.", "These energies put the crystal 45 meV per atom above its competing phases of other formulas, so it is taken as level with them, which narrows the chemical potentials' range or fixes them.", "At a charge of −2 the defect can capture a hole from the valence-band top, which frees 2.18 eV. The atoms then move, by 14.1 amu^½ Å in mass-weighted distance, and give 0.53 eV to phonons, so the emission peaks at 1.65 eV. Of that relaxation, 0.07 eV is the correction for the cell's size, mostly for the ions' polarisation beyond it. The motion and its forces are only those within the cell. By the forces that set off that motion, the phonons' mean energy is 28 meV, and so the Huang–Rhys factor is 19. That makes the band 0.29 eV wide at half its height in the cold, and 0.41 eV at 300 K. The two states' parabolas cross 1.3 eV up, which is the classical barrier to capture without light. Any error in HSE06's gap passes into these energies. This capture is at the level (−1/−2), 2.18 eV above the valence-band top and 0.30 eV below the conduction-band bottom. That isn't among the levels above, since the state at a charge of −1 misses being stable by 0.25 eV where it comes nearest. In that state, with one unpaired electron and 49% of the atoms' spin on one S and two Al, it has 2 Cu at 2.54 Å and 2 Al at 2.58 to 2.73 Å, where S had 2 Al at 2.30 Å and 2 Cu at 2.31 Å. Stiff modes rule the phonons' mean energy, and far softer ones the atoms' motion, so that Huang–Rhys factor can't be trusted. In our tests in GaN, this method's emission peaks were 0.15 to 0.9 eV too low.", "That near the conduction-band bottom, and at so high a charge, (0/−2) may not lie in the gap at all, given the error of the correction for the cell's size.", "At a charge of +1, where it isn't stable, the last carriers may be the band's own, which only so small a cell holds near the defect. An electron that might trap itself beside it wasn't sought. Only the nearest neighbours are listed, so longer bonds may be left out. HSE06 often makes so wide a gap too narrow, by a few tenths of an eV or, in the widest, by over 2 eV, so levels may lie further from one edge or both than is given, and one just inside the true gap may be missed. The edges' error also passes into the formation energies of charged states, and of those with a shallow or localised carrier."], "on_the_method": {"known_error": "This sort of defect wasn't checked systematically, but donors' levels deeper than 0.1 eV were 0.4 eV from measured ones on average, and anion vacancies' 0.6 eV; formation energies were 0.5 eV off for Schottky and Frenkel pairs, nearly all in halides, and a like calculation of neutral oxygen vacancies was 0.8 eV off."}}, "run_times": {"this_property": ["Our DFT code, r²SCAN single point (8 atoms, 60 k-points): 6 s on 4 vCPUs (AMD EPYC 9R45).", "Our DFT code, HSE06 single point with band energies (8 atoms, 60 k-points, bands at 2 k-points): 96 s on 16 vCPUs (Intel Xeon).", "Our DFT code, r²SCAN single point with band energies (8 atoms, 5×5×5 k-mesh, bands at 4 k-points): 8 s on 4 vCPUs (AMD EPYC 9R45).", "Our DFT code, r²SCAN DFPT Γ-point phonons, permittivity and Born charges with their ground state (8 atoms, 80 k-points, 288-point k-mesh for the density and further k-points of its own for the field's response): 86 s on 16 vCPUs (AMD EPYC).", "pydefect, finite-size charge corrections, 19 runs: 2 to 3 s each on 4 vCPUs (AMD EPYC), summing to 42 s.", "Its runs, timed or not, include those on the perfect crystal, and any on an element, but not those behind its hull of competing phases."]}}